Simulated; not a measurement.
{"formula": "La2MgAg4Zn3", "space_group": "P-4m2", "property": "Bader charges", "method": {"name": "r²SCAN, with Bader's analysis of the density", "program": "our DFT code", "known_error": "In our tests on over 100 crystals, our DFT code's and VASP's mean charges of an element differed by 0.01 e in the median, and by about 0.3 e at most, in perchlorates, where our DFT code's match a calculation with all the electrons."}, "notes": ["Sites are numbered by element in the order of the structure's list, and are given only where an element's atoms differ by 0.05 e or more.", "A Bader charge is not an oxidation state: in a salt it's usually smaller, and in an alloy it also counts how the atoms share the space.", "Our own script averages the atoms' charges, and gives any maximum of the density on a bond between two like atoms of a non-metal or metalloid to those atoms.", "Electrons between the atoms, as in an electride, count as an atom's unless the density has a maximum there."], "values": {"mean_charges_e": {"La": 1.52, "Mg": 1.43, "Ag": -0.93, "Zn": -0.25}, "charges_of_unlike_sites_e": {"Ag1": -0.53, "Ag2": -0.52, "Ag3": -1.35, "Zn1": -0.35, "Zn2": -0.2}, "mean_basin_volumes_Å3": {"La": 24.2, "Mg": 7.8, "Ag": 25.7, "Zn": 19.0}}, "structure": {"cell": {"a": 4.292, "c": 11.715}, "sites": [["La", "2g", 0, 0.5, 0.261], ["Mg", "1a", 0, 0, 0], ["Ag", "1c", 0.5, 0.5, 0.5], ["Ag", "1d", 0, 0, 0.5], ["Ag", "2g", 0, 0.5, 0.8556], ["Zn", "1b", 0.5, 0.5, 0], ["Zn", "2g", 0, 0.5, 0.6317]], "relaxed_in": "r²SCAN", "starting_structure": "a calculated one from the Alexandria database"}, "ground_state": {"method": "r²SCAN", "program": "our DFT code", "energy_above_hull_meV_per_atom": 60, "magnetic_order": "none"}, "run_times": {"this_property": ["Our DFT code, r²SCAN single point with Bader charges (10 atoms, 384 k-points): 47 s on 4 vCPUs (AMD EPYC)."]}}